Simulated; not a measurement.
{"material": "amorphous Ca₀.₆Ti₀.₄O₁.₄ on GaN", "family": "amorphous insulators on GaN and silicon carbide", "design": {"channel": "GaN", "host": "Ca", "guest": "Ti", "share": 0.4, "nitrogen": 0}, "what": "band alignment of amorphous Ca₀.₆Ti₀.₄O₁.₄ on GaN(0001)", "method": "The line-up is the mean of 10 stacks in r²SCAN, and the insulator's edges are the median of 6 vibrating cells in dielectric-dependent PBE0. All were quenched with the learned potential PET-MAD. The channel's edges are HSE06's, with spin–orbit coupling. The code is our DFT code, but for the channel's lattice and spin–orbit shift and the permittivity, which are VASP's. The interfaces are abrupt, with no interlayer. A stack has a gap if r²SCAN gives it over 0.3 eV at its one k-point. The others are averaged in, and the barriers are unsound if they are the majority. The optical permittivity is from r²SCAN in VASP.", "check_against_measurements": {"summary": "Barriers for holes were compared with 18 photoemission values from three groups, mostly of simple oxides on GaN. A change of insulator within one group's values was 0.63 eV off, against 1.03 eV for predicting no change, but among the metal oxides alone it was hardly better than predicting no change. Barriers for electrons failed the same check (1.6 eV off, no better than no change), and oxynitrides, the interface's own dipole and the other properties are unchecked.", "properties": {"barrier for holes": {"bar": "missed, with an error in a change of 0.63 eV, where 0.5 was allowed and predicting no change gives 1.03", "least_change_taken_as_resolved": "0.65 eV"}}, "failed": {"barrier for electrons": "an error in a change of 1.63 eV, against a bar of 0.50 and 1.60 for predicting no change"}}, "known_limit": "Against 12 measured cases on GaN and SiC, ten of this method's conduction edges were within about 0.8 eV, as often high as low. MgO's was about 3 eV too low, and that of an oxide of Al and Ti 1.5 eV too high. So a change in the barrier for electrons between insulators was no better than predicting none.", "caveats": ["By our own rule, a cell is partly crystallised if its cations' strongest Bragg peak is over half a perfect crystal's. Glassy ones have 0.15 to 0.4 of it, and some lie between.", "The hybrid's gaps of these glasses can miss those of real films by about 2 eV either way. Silica's is 9.9 eV against a measured 8.9 (Afanas'ev and Stesmans, 2000), and MgO's barriers on GaN are 2.3 eV for holes and 0.1 for electrons, against a measured 1.2 and 2.8 (Supardan and colleagues, 2019)."], "percent_of_stacks_with_a_gap": 100.0, "channel_gap_ev": 3.154, "values": {"electron_barrier_ev": 1.575, "hole_barrier_ev": 1.229, "insulator_gap_ev": 5.958, "density_g_cm3": 3.073, "optical_permittivity": 3.454}, "standard_errors_of_sampling": {"electron_barrier_ev": 0.157, "hole_barrier_ev": 0.14, "insulator_gap_ev": 0.104, "density_g_cm3": 0.034, "optical_permittivity": 0.03}, "partly_crystallised_but_counted_with_the_rest": {"stacks": "0 of 10", "cells_of_the_glass": "0 of 6"}, "definitions": "The barrier for holes is the channel's valence edge less the insulator's, and that for electrons is the insulator's conduction edge less the channel's. By our own rule, the glass's valence edge passes over one filled level for every 20 anions, which in oxides usually puts it 0.2 to 0.7 eV under the highest, and with nitrogen can put it further. Its conduction edge passes over up to as many empty levels that are spread over fewer than ten atoms.", "run_times": ["r²SCAN and HSE06 on the channel's crystal in our DFT code (4 atoms): 11 s on 16 vCPUs (Intel Xeon).", "melt, quench and vibrations of the glass with PET-MAD, 6 runs (108 atoms): 1,828 to 1,943 s each on 4 vCPUs (AMD EPYC).", "r²SCAN relaxation of the glass in our DFT code, 6 runs (108 atoms): 170 to 753 s each on 16 vCPUs (AMD EPYC, Intel Xeon).", "levels of the glass in our DFT code, once with HSE06 and twice with dielectric-dependent PBE0, 6 runs (108 atoms): 351 to 775 s each on 16 vCPUs (AMD EPYC, Intel Xeon).", "melt and quench of the insulator on the channel with PET-MAD, 10 runs (290 atoms): 640 to 1,522 s each on 16 vCPUs (AMD EPYC, Intel Xeon).", "r²SCAN relaxation of the stack in our DFT code, 10 runs (380 atoms): 439 to 1,402 s each on 16 vCPUs (Intel Xeon)."]}